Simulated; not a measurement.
{"fragment": "SiHCl", "formula": "SiHCl", "face": "Mo(321)", "about": "Part of a network of reactions for the thermal atomic layer deposition of Mo on itself. The slab was cut from the crystal at rev-vdW-DF2's lattice (a = 3.149 Å), and is 8.2 Å thick, with its lowest 45% of atoms held. It has narrow (110) terraces, between close-packed steps. In rev-vdW-DF2's tests of this slab with Cl, CO and an adatom, a finer k-mesh than the energies' moved an energy of adsorption by up to 0.02 eV (0.9%), a wider cell (where the site was the same) by 0.010 eV (0.5%), and more held layers by 0.007 eV (0.4%), where the percentages are of those energies' mean size.", "method": "Plane-wave PAW DFT. rev-vdW-DF2 made the structures and vibrations, from starts that learned potentials proposed, and r²SCAN+rVV10, optB88-vdW and RPBE are single points on those structures. optB88-vdW is close kin to rev-vdW-DF2, so their agreement shows little, and RPBE has no dispersion, so it binds large fragments too weakly. A star marks what is adsorbed. Each fragment is alone in its cell on a clean face, where a film that grows is crowded and rough. Energies are electronic, with no zero-point energy unless they say so. The slab is Mo66, with its lowest 30 atoms held, in a cell of 1.11 nm² by 25 Å, with a dipole correction. Its k-mesh is 2×2 shifted for structures and 3×3 for energies, which are extrapolated from a Gaussian smearing of 0.2 eV. Each energy had a search for lower electronic states. rev-vdW-DF2's also tested for a magnet, and the other methods have spin only where it found one. Free molecules and solids were relaxed in rev-vdW-DF2 too, in cells and meshes of their own, and each method has one cutoff for them and the slab. Atoms count as bonded within 1.22 times the sum of their covalent radii plus 0.1 Å, and hollows of different stacking aren't told apart. Wavenumbers are with the slab held still, so by the reduced mass the stretch of a bond to one of its atoms is too low, by up to about half where that atom is much the lighter.", "search": "The learned potential PET-MAD relaxed 40 starts, which were made by docking it at random sites. It then tried 16 changes to the lowest. Another learned potential relaxed 96 more starts. DFT relaxed 3 of the proposed structures.", "known_errors": ["Against 9 binding energies of H, O and small molecules on Ru, Rh and Ir, derived from measurements, the mean absolute error was 0.33 eV (29% of the mean size) in rev-vdW-DF2, 0.49 (43%) in r²SCAN+rVV10, 0.33 (29%) in optB88-vdW and 0.29 (25%) in RPBE. In rev-vdW-DF2, all of them were too strong. RPBE's error is mostly that of NH₃ and two alkanes, which it binds too weakly or not at all. In rev-vdW-DF2, 7 differences between them of over 0.2 eV (0.61 on average) were 25% off, and 100% had the right sign. So rev-vdW-DF2 missed our pass mark (0.2 eV and 25%, with differences under 50% off and 85% right in sign). Trends between faces are barely tested. No measured case had a halogen, a precursor or a large ligand, or was on Mo or a compound.", "A random 75 early fragments were searched again, about three times as hard and from another seed. In rev-vdW-DF2 that found a state over 0.1 eV lower (3% of a mean formation energy) in 6 of them, by at most 0.8 eV. The larger ones among them had had about 50 to 65 starts on PET-MAD, where later ones have 112."], "first_starts_that_became_something_else_on_PET-MAD": {"Cl* + H* + Si*": 22, "SiH* + Cl*": 13, "SiCl* + H*": 2}, "formation_energy_eV": {"reaction": "SiH4(g) + HCl(g) → SiHCl* + 2 H2(g)", "rev-vdW-DF2": -3.09, "r²SCAN+rVV10": -3.35, "optB88-vdW": -2.96, "RPBE": -2.45, "range": "0.90 eV, 30% of their mean size (0.39 eV without RPBE)", "signs": "agree"}, "in_rev-vdW-DF2": {"bonded": "Si to 6 Mo; H to 1 Mo", "bonds_to_the_slab_Å": {"Si1–Mo(s)": [2.52, 2.57, 2.62, 2.88, 3.08, 3.12], "H2–Mo(s)": [1.87]}, "own_bonds_Å": {"Si1–H2": 1.7, "Si1–Cl3": 2.14}, "bader_charge_e": -0.61, "bader_charges_e": {"Si1": 0.68, "H2": -0.55, "Cl3": -0.74}, "work_function_eV": {"clean": 4.45, "with_it": 4.79}, "d_band_centre_of_the_bonded_atoms_when_clean_eV": -0.2, "largest_move_of_a_slab_atom_Å": 0.1, "wavenumbers_cm-1": "37 60 143 217 254 426 459 1074 1392", "poses_and_their_eV_above_it_on_the_structures_mesh": [["Si to 6 Mo; H to 1 Mo", 0.0], ["Si to 6 Mo; H to 1 Mo", 0.04]], "structure_Å": "Si1 0.00 0.00 0.74; H2 -0.17 -1.49 1.54; Cl3 -0.51 1.05 2.53; Mo(s) -1.02 0.32 -1.53; Mo(s) 1.04 -1.57 -1.43; Mo(s) -0.04 2.72 -0.70; Mo(s) 1.96 0.84 -0.70; Mo(s) -3.00 -0.45 0.01; Mo(s) -0.94 -2.34 0.06"}, "run_times": ["a search for a fragment's poses with the learned potential PET-MAD (69 atoms): 120 s on 16 vCPUs (Intel Xeon).", "relaxations with a learned potential, and not DFT (69 atoms): 9 s on one shared H100.", "rev-vdW-DF2 relaxation of a slab, 4 runs (66 to 69 atoms): 29 to 357 s each on 16 vCPUs (AMD EPYC, Intel Xeon).", "rev-vdW-DF2 single point on a slab, with a search for lower electronic states, 3 runs (66 to 69 atoms): 16 to 1,153 s each on 16 vCPUs (AMD EPYC, Intel Xeon).", "r²SCAN+rVV10 single point on a slab, with a search for lower electronic states, 2 runs (66 to 69 atoms): 117 to 231 s each on 16 vCPUs (AMD EPYC, Intel Xeon).", "optB88-vdW single point on a slab, with a search for lower electronic states, 2 runs (66 to 69 atoms): 36 to 66 s each on 16 vCPUs (AMD EPYC).", "RPBE single point on a slab, with a search for lower electronic states, 2 runs (66 to 69 atoms): 34 to 112 s each on 16 vCPUs (AMD EPYC, Intel Xeon).", "rev-vdW-DF2 force constants of an adsorbate by finite differences in the DFT code (69 atoms): 591 s on 16 vCPUs (Intel Xeon)."]}